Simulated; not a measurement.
{"formula": "C16H20CoMo6N6O22", "space_group": "P-1", "property": "magnetic ordering temperature, exchange couplings and magnons", "method": {"name": "r²SCAN+rVV10 fit to collinear orders' energies, with a classical Monte Carlo", "program": "The DFT code and UppASD 6.0.2", "known_error": "On insulators in our tests, it came within a quarter of the measured ordering temperature for 8 of 17, and was mostly too high."}, "notes": ["These values belong to the calculated collinear order, which may well not be the real one, and another order would have others.", "The couplings are from the energies of collinear orders, with the relaxed crystal held. 12 runs were made, in cells of up to 142 atoms. The k-meshes have 8 to 9 points.", "The model leaves out anisotropy, which can hold a collinear order against a small gain.", "The Curie–Weiss temperature is much rougher than an ordering temperature, and can have the wrong sign where couplings compete.", "A coupling's neighbours are the number of such pairs that an atom of its first site has, on average.", "With the same couplings, quantum spins S would have mean-field and Curie–Weiss temperatures (S + 1)/S times as large as these classical ones.", "The remaining notes are on the crystal's structure and ground state.", "Without a U, the gap in r²SCAN+rVV10 of a compound with moments on an open d shell can be several times too narrow.", "r²SCAN+rVV10 can choose the wrong magnetic order, or give one to a crystal that really has none."], "caution": "Some of these results are doubtful; see the notes after them.", "values": {"curie_temperature_K": null, "mean_field_temperature_K": null, "curie_weiss_temperature_K": -0.06, "model_keeps_the_order": false, "magnon_bandwidth_meV": null, "mean_spins_with_what_they_induce_μB": {"Co": 3.0}, "chief_couplings": [{"pair": "Co–Co", "distance_Å": 7.59, "neighbours": 2, "J_meV": 0.01}, {"pair": "Co–Co", "distance_Å": 9.99, "neighbours": 2, "J_meV": 0.01}, {"pair": "Co–Co", "distance_Å": 10.15, "neighbours": 2, "J_meV": -0.02}]}, "structure": {"cell": {"a": 7.59, "b": 9.994, "c": 10.152, "alpha": 106.77, "beta": 92.26, "gamma": 99.19}, "sites": [["Co", "1a", 0, 0, 0], ["Mo", "2i", -0.004, 0.0954, 0.3803], ["Mo", "2i", 0.3043, 0.1949, 0.6433], ["Mo", "2i", 0.5059, 0.9257, 0.642], ["C", "2i", 0.1603, 0.7199, 0.8872], ["C", "2i", 0.1685, 0.6069, 0.3022], ["C", "2i", 0.1851, 0.6418, 0.0689], ["C", "2i", 0.2195, 0.6133, 0.9306], ["C", "2i", 0.2152, 0.5373, 0.3932], ["C", "2i", 0.2245, 0.5698, 0.1685], ["C", "2i", 0.3243, 0.4603, 0.1316], ["C", "2i", 0.3704, 0.3965, 0.2277], ["O", "2i", -0.0018, 0.728, 0.5912], ["O", "2i", 0.0109, 0.0301, 0.2029], ["O", "2i", 0.0468, 0.1264, 0.5974], ["O", "2i", 0.2537, 0.96, 0.6198], ["O", "2i", 0.2586, 0.0882, 0.4101], ["O", "2i", 0.2613, 0.1009, 0.0154], ["O", "2i", 0.3173, 0.2371, 0.821], ["O", "2i", 0.3336, 0.3546, 0.6074], ["O", "2i", 0.4249, 0.7513, 0.6255], ["O", "2i", 0.4508, 0.9953, 0.1832], ["O", "2i", 0.4808, 0.8736, 0.4043], ["N", "2i", 0.0929, 0.8082, 0.9904], ["N", "2i", 0.1074, 0.7587, 0.0989], ["N", "2i", 0.3162, 0.4365, 0.355], ["H", "2i", 0.0697, 0.8143, 0.1907], ["H", "2i", 0.09, 0.6897, 0.3372], ["H", "2i", 0.1617, 0.7362, 0.7867], ["H", "2i", 0.1759, 0.5604, 0.4972], ["H", "2i", 0.2759, 0.5257, 0.8692], ["H", "2i", 0.3039, 0.1364, 0.9398], ["H", "2i", 0.351, 0.0564, 0.0497], ["H", "2i", 0.3497, 0.3884, 0.4269], ["H", "2i", 0.3658, 0.4237, 0.0285], ["H", "2i", 0.4507, 0.3144, 0.2078]], "relaxed_in": "r²SCAN+rVV10", "starting_structure": "a measured one from the Crystallography Open Database"}, "ground_state": {"method": "r²SCAN+rVV10", "program": "dft", "energy_above_hull_meV_per_atom": 151, "magnetic_order": "ferromagnetic", "kind_of_order_is_decided_in_this_method": false}, "notes_on_the_results": {"notes": ["Some of its fitted couplings may be false, so none of these values can be relied on.", "They are fitted to E = −Σ J e·e over pairs of unit vectors, so a positive J favours parallel spins. There are 3 couplings, out to 10.2 Å, which take in those of longer bonds. The fit misses the energies by 0.00 meV per spin, where those energies span 0.05 meV per spin.", "All of one atom's couplings add up to: Co −0.02 meV.", "Cooled in UppASD, the model ends in another collinear order, 0.04 meV per spin below this order. In that state the Co–Co pairs at 10.15 Å that are parallel in this order have a mean cosine of −1.00.", "In a classical Monte Carlo (UppASD) the cooled state orders at 0.16 K, against 0.25 K in mean field. Since that state isn't the collinear order that was calculated, neither of its temperatures is given as a value. The order's stiffness depends on distant couplings, which stand in for all longer ones, so the Monte Carlo's figure is rough.", "The fit has strong couplings of opposite signs at about 10.0 Å. They may stand in for a longer bond that it lacks, in which case its ordering temperature and magnons may be far off.", "The remaining notes are on the crystal's structure and ground state.", "The magnetic order is undecided, since the lowest states are too close to rank with confidence. The spins lie 7.6 Å or more apart and hardly couple, so they would be paramagnetic at all but the lowest temperatures.", "The gap depends on the order: in r²SCAN+rVV10 and on the same k-points, another state, with opposed spins and no net moment, has a gap that is 0.06 eV wider."]}, "run_times": {"this_property": ["r²SCAN+rVV10 single point, 12 runs (142 atoms, spin-polarised): from 29 s to 82 s (both of those: 8 k-points) on 16 vCPUs (AMD EPYC), summing to 10 min.", "UppASD, classical Heisenberg Monte Carlo temperature scan with the model's ground state (1 spin and 3 couplings per cell, supercells of some thousands of spins): 22 s on 16 vCPUs (AMD EPYC).", "Together these used 2.8 vCPU-hours."]}}